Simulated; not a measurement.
{"formula": "Mg2Ni12P7", "space_group": "P-3", "property": "optical response and colour of a metal", "method": {"name": "r²SCAN", "program": "dft", "known_error": "In our tests on 21 metals, its reflectance near 633 nm missed the measured one by 4 percentage points in the median, but by 19 to 28 in copper, TiN and AuAl₂, and in an earlier test by 38 in VN."}, "notes": ["The spectrum is that of independent particles, without local fields or spin–orbit coupling. The free electrons' damping isn't calculated, but taken as 0.1 eV. The transitions between bands are smeared by 0.1 eV, and their lifetimes, which would smooth peaks and dips, are left out.", "A reflectance is a flat surface's at normal incidence, and the colour is that of its mirror reflection in daylight. They and ε are means over polarisations. The film is free-standing and has that mean ε, and the sunlight is AM1.5G. The sphere is far smaller than the wavelength, and a value for a range is a mean over photon energy.", "The lowest plasmon is taken as the first energy at which ε₁ rises through zero with an ε₂ under 2, or under 5 if that zero is sharp. The strongest peak of energy loss can lie far higher. Over 8 eV ε₁ often grazes zero, so the plasmon can be many eV wide, and another zero could have counted. Its energy hasn't been tested against measurement."], "caution": "The crystal's structure or ground state is in some doubt; see the notes after the results.", "structure": {"cell": {"a": 9.024, "c": 3.522}, "sites": [["Mg", "2d", "1/3", "2/3", 0.2476], ["Ni", "6g", 0.0635, 0.4402, 0.7478], ["Ni", "6g", 0.1142, 0.2579, 0.2522], ["P", "1a", 0, 0, 0], ["P", "6g", 0.118, 0.7059, 0.7493]], "relaxed_in": "r²SCAN", "starting_structure": "a calculated one from the Alexandria database"}, "values": {"unscreened_plasma_energy_of_free_electrons_eV": 2.94, "least_unscreened_plasma_energy_over_polarisations_eV": 2.75, "polarisation_of_plasmon_and_onset": "along c", "lowest_plasmon_eV": 20.11, "interband_onset_eV": null, "reflectance_percent": {"450 nm": 44, "550 nm": 51, "633 nm": 52, "650 nm": 52}, "permittivity_at_633_nm": {"ε1": -1.4, "ε2": 17}, "interband_ε2": {"0.5 eV": 65, "0.75 eV": 49, "1 eV": 35, "1.25 eV": 26, "1.5 eV": 21, "2 eV": 17, "3 eV": 11, "5 eV": 6.9}, "plasmonic_quality_−ε1/ε2_at_633_nm": 0.09, "colour_CIELAB": {"L*": 76, "a*": 0, "b*": 7, "C*": 7}, "sunlight_absorbed_by_an_opaque_piece_percent": 43, "daylight_through_a_10_nm_film_percent": 30, "width_of_hyperbolic_range_eV": 0.0, "absorption_of_a_small_sphere_in_water_um2_per_um3": {"400 to 700 nm": 18, "700 to 1350 nm": 6.3}, "mean_interband_ε2_from_800_to_2500_nm": 37}, "ground_state": {"method": "r²SCAN", "program": "dft", "energy_above_hull_meV_per_atom": 10, "magnetic_order": "none"}, "notes_on_the_results": {"notes": ["The free electrons' plasma energy is 2.94 eV (2.7 across c and 3.3 along c). The plasmon is given for light polarised along c, where the crystal conducts best. That polarisation's ε₁ first rises through zero at 1.80 eV, but with an ε₂ of 13 that is too damped to count as a plasmon. The lowest zero that is sharp, or has little loss, is the plasmon at 20.11 eV.", "For light polarised along c, the ε₂ of the transitions between bands is already over 1 at 0.3 eV, the lowest energy that is looked at, so no onset is given. A clear window, in which it stays under 1 just above the plasmon, is looked for only where the plasmon lies under 5 eV.", "At 633 nm, by axis, ε is −3.0 + 19i across c and 1.7 + 13i along c. Depending on the polarisation, it reflects 56% across c and 44% along c, a contrast of 12 points.", "The absorption of a small sphere of it in water has no strong, clear peak between 0.5 and 5 eV, but rises to 54 μm² per μm³ by 5 eV. The sphere's plasmon needs ε₁ near −3.5 and a small ε₂.", "From 1.80 eV to 2.66 eV, ε₁ is negative for one polarisation and positive for another, and that is the widest of several such stretches. But to count as hyperbolic it has to be larger in size than ε₂ in both, and no such range is 0.05 eV wide. Within that stretch it comes nearest at 2.39 eV, where ε is −2.7 + 13i across c and 2.4 + 12i along c.", "The remaining notes are on the crystal's structure and ground state.", "The crystal lies 10 meV per atom above another structure of this formula, one built by analogy with a form of Mg₂Co₁₂P₇, in space group P-6."]}, "run_times": {"this_property": ["r²SCAN single point with independent-particle optics (21 atoms, 300 k-points, 278 bands, k·p interpolation between the k-points): 1.8 min on 16 vCPUs (Intel Xeon)."]}}